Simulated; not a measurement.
{"formula": "La3CoAl2O9", "space_group": "P-3m1", "property": "band gap under pressure", "method": {"name": "r²SCAN+U (U = 2.3 eV on Co), from cells of slightly less and more volume with the shape and atoms relaxed, at 0 K", "program": "dft", "known_error": "In our tests of r²SCAN on nine mostly stiff crystals without moments, the gap's dE/d ln V was on average 1.0 eV from the measured one and its dE/dP 7 meV per GPa, though a soft crystal's error per GPa can be many times that."}, "notes": ["The remaining notes are on the crystal's structure and ground state.", "In a compound of low-spin Fe, Co or Ni without moments, the gap in r²SCAN+U can be too wide as well as too narrow."], "structure": {"cell": {"a": 5.355, "c": 6.561}, "sites": [["La", "1a", 0, 0, 0], ["La", "2d", "1/3", "2/3", 0.3386], ["Co", "1b", 0, 0, 0.5], ["Al", "2d", "1/3", "2/3", 0.8378], ["O", "3e", 0.5, 0, 0], ["O", "6i", 0.1676, 0.8324, 0.6678]], "relaxed_in": "r²SCAN+U (U = 2.3 eV on Co)", "starting_structure": "a calculated one from the Alexandria database"}, "values": {"gap_slope_with_pressure_meV_per_GPa": 14.2, "gap_slope_with_log_volume_eV": -3.03, "least_direct_gap_slope_with_log_volume_eV": -3.04, "hydrostatic_bulk_modulus_GPa": 214}, "ground_state": {"method": "r²SCAN+U", "program": "dft", "energy_above_hull_meV_per_atom": 3, "band_gap_eV": 3.02, "magnetic_order": "none"}, "notes_on_the_results": {"notes": ["With 2% less and more volume (steps of 0.02 in ln V), and the shape and atoms relaxed, the pressure changes by +4.46 and −4.09 GPa, which is a bulk modulus of 214 GPa. Each 1% of volume changes a by 0.33% and c by 0.33%.", "The r²SCAN+U gap changes by +61 meV when squeezed and by −60 meV when stretched, so dE/d ln V is −3.03 eV and dE/dP is 14.2 meV per GPa.", "The least direct gap changes by +61 meV when squeezed and by −61 meV when stretched, so its dE/d ln V is −3.04 eV and its dE/dP is 14.2 meV per GPa."]}, "run_times": {"this_property": ["r²SCAN+U relaxation in a fixed cell, 5 runs (15 atoms, 288 k-points): from 7 s (1 step) to 13 s (5 steps) on 16 vCPUs (AMD EPYC), summing to 51 s.", "r²SCAN+U single point with band energies, 3 runs (15 atoms, 288 k-points): from 23 s (bands at 26 k-points) to 26 s (bands at 46 k-points) on 4 vCPUs (AMD EPYC), summing to 73 s.", "Together these used 18 vCPU-minutes."]}}